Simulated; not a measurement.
{"formula": "CaV2O4", "space_group": "R3m", "property": "refractive index and optical absorption", "method": {"name": "r²SCAN+U by independent particles, moved to HSE06's gap, without excitons, local fields, phonons or spin–orbit coupling", "program": "dft", "known_error": "We have no test on magnets, and in our tests on 54 other crystals with direct gaps over 1.2 eV, it missed the refractive index measured below the gap by 3% on average."}, "notes": ["The onsets share the error of HSE06's gap. In our tests on seven magnetic oxides of Ti or V, HSE06's gap was 0.9 to 2.2 eV wider than the measured one.", "The remaining notes are on the crystal's structure and ground state.", "In our tests on oxides, the gap in r²SCAN with a U missed measured ones by 0.5 eV on average, and was about as often too wide as too narrow.", "r²SCAN+U can choose the wrong magnetic order, or give one to a crystal that really has none."], "caution": "Some of these results are doubtful; see the notes after them.", "structure": {"cell": {"a": 6.105, "c": 15.719}, "sites": [["Ca", "3a", 0, 0, 0], ["Ca", "3a", 0, 0, 0.3758], ["V", "3a", 0, 0, 0.6201], ["V", "9b", 0.1695, 0.8305, 0.8327], ["O", "3a", 0, 0, 0.2357], ["O", "3a", 0, 0, 0.7458], ["O", "9b", 0.1481, 0.8519, 0.1016], ["O", "9b", 0.1701, 0.8299, 0.5715]], "relaxed_in": "r²SCAN+U (U = 1 eV on V)", "starting_structure": "a calculated one from the Materials Project"}, "values": {"refractive_index_at_long_wavelengths": 2.08, "electronic_permittivity": 4.31, "refractive_index_at_589_nm": 2.16, "refractive_index_at_589_nm_by_polarisation": {"across c": 2.18, "along c": 2.13}, "birefringence_at_long_wavelengths": 0.058, "birefringence_at_589_nm": 0.092, "abbe_number": null, "onset_of_direct_absorption_at_1_per_μm_eV": 2.78, "onset_above_band_gap_eV": 0.15, "onset_of_direct_absorption_at_10_per_μm_eV": 3.42, "direct_absorption_at_589_nm_per_μm": 0, "efficiency_of_an_ideal_solar_cell_0.5_μm_thick_by_direct_absorption_percent": 6.9}, "ground_state": {"method": "r²SCAN+U", "program": "dft", "energy_above_hull_meV_per_atom": 136, "magnetic_order": "antiferromagnetic"}, "notes_on_the_results": {"notes": ["Every transition is moved up by 1.46 eV, which makes the least direct gap 2.73 eV, as in HSE06. The band gap in HSE06 is 2.63 eV, and without phonons nothing is absorbed between the two.", "The transition across r²SCAN+U's least direct gap is forbidden or nearly so: its Kane energy 2|p|²/m is under 0.01 eV. No transition at that point up to 3.0 eV higher has a mean Kane energy of 1 eV.", "Some polarisation reaches 1 per μm at 2.77 eV, and at 2.95 eV all of them do, a spread of 0.18 eV. By axis, it is first reached at 2.78 eV across c and 2.94 eV along c.", "Up to 10 eV, the mean ε₂, smoothed by 0.1 eV, has peaks of 2.2 at 3.8 eV, 2.6 at 5.6 eV, 5.8 at 7.8 eV and 6.2 at 8.8 eV.", "The mean index rises by 0.0923 from 656 to 486 nm, for an Abbe number of 12.6, which doesn't count, since the crystal absorbs at or near those wavelengths.", "Sunlight (AM1.5G) offers 4.7 mA/cm² above the band gap of 2.63 eV, of which a film 500 nm thick on a mirror, with no reflection at its front, absorbs 3.2 by direct transitions. With only the radiative loss of a perfect absorber with that gap, a film's efficiency would be 6.9%. That is as uncertain as the absorption near the edge.", "The shift exceeds the gap that it corrects, so the strength of the absorption near the edge is uncertain. Where that absorption is strong, the index is uncertain too, even at long wavelengths. In a magnet one shift for all transitions is crude, and those within an ion's own shell, which colour many such crystals, are missing. Its magnetic order, with its orbitals, has less symmetry than the given structure, and so adds to any difference between polarisations. Domains, or warmth, would average that part out.", "The order of its spins splits polarisations that the given structure makes alike, so the spread of the onsets is unsure, and the birefringence may owe something to that order.", "The remaining notes are on the crystal's structure and ground state.", "The crystal lies 136 meV per atom above another structure of this formula, one from the Materials Project in space group P2_1/c.", "In its magnetic order, a distortion strains the crystal by up to 0.5% and shifts atoms by up to 0.03 Å, which is averaged out in the structure that is given."]}, "run_times": {"this_property": ["HSE06 single point with band energies (28 atoms, 24 k-points, bands at 8 k-points, spin-polarised): 3.2 min on 16 vCPUs (AMD EPYC).", "r²SCAN+U single point with independent-particle optics (28 atoms, 120 k-points, 60-point k-mesh for the optics, 257 bands, k·p interpolation between the k-points, spin-polarised): 2.5 min on 16 vCPUs (AMD EPYC).", "r²SCAN+U single point with independent-particle optics (28 atoms, 120 k-points, 1 k-point for the optics, 95 empty bands, spin-polarised): 3.7 min on 16 vCPUs (AMD EPYC).", "Together these used 2.5 vCPU-hours."]}}